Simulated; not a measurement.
{"series": "Exchange of OiPr in Si(OiPr)4 with a co-reactant, in the gas", "what_changes": "the co-reactant", "about": "These values are gathered from the members' own records, and the series may have further members that aren't given here. A pair of members is compared in the methods that have both. The methods disagree on it if two put it in opposite orders, each by more than any stated margin, and it's otherwise too close to tell if one is within that margin. Signs are counted likewise. A percentage is null where the mean size is within the margin. Agreement between methods doesn't show that they're right.", "quantities": [{"quantity": "the reaction's enthalpy at 298 K, in kJ/mol", "methods_and_checks": ["Single points, in Gaussian bases, on PBE0-D3(BJ) structures, with shared vibrational and spin–orbit terms. CCSD(T) is in a triple-zeta basis, with MP2's correction to quadruple zeta. A member may never have been made. The check that follows covers only the members that are marked as within it. On 30 measured exchange enthalpies (nearly all the mean, per ligand, of replacing all of a centre's halides, methyls or hydrides with HF or water), ωB97M-V is off by a mean of 5 kJ/mol (11%), and passes the marks that were set beforehand."], "members": [{"member": "HF, which leaves F on the centre and gives H–OiPr", "ωB97M-V": -29.7, "PBE0-D3(BJ)": -29.8, "r²SCAN-D4": -34.9, "ωB97M(2)": -29.2, "CCSD(T)": -28.7}, {"member": "NH3, which leaves NH2 on the centre and gives H–OiPr", "ωB97M-V": 55.8, "PBE0-D3(BJ)": 52.0, "r²SCAN-D4": 56.7, "ωB97M(2)": 56.7, "CCSD(T)": 58.5}, {"member": "H2O, which leaves OH on the centre and gives H–OiPr", "ωB97M-V": 9.7, "PBE0-D3(BJ)": 8.1, "r²SCAN-D4": 6.9, "ωB97M(2)": 9.5, "CCSD(T)": 10.7}, {"member": "H2S, which leaves SH on the centre and gives H–OiPr", "ωB97M-V": 62.0, "PBE0-D3(BJ)": 50.7, "r²SCAN-D4": 58.6, "ωB97M(2)": 60.2, "CCSD(T)": 64.2}], "agreement": {"margin": 4.0, "all methods": {"on_each_member's_sign": {"agree": 4, "disagree": 0}, "on_each_pair's_order": {"agree": 5, "disagree": 0, "too_close_to_tell": 1}}, "PBE0-D3(BJ) against ωB97M-V": {"on_each_member's_sign": {"agree": 4, "disagree": 0}, "on_each_pair's_order": {"agree": 5, "disagree": 0, "too_close_to_tell": 1}, "mean_difference": -4.2, "mean_absolute_difference_as_percent_of_the_mean_size": 10.7, "mean_absolute_difference_in_changes_between_members_as_percent_of_their_mean_size": 11.1}, "r²SCAN-D4 against ωB97M-V": {"on_each_member's_sign": {"agree": 4, "disagree": 0}, "on_each_pair's_order": {"agree": 5, "disagree": 0, "too_close_to_tell": 1}, "mean_difference": -2.62, "mean_absolute_difference_as_percent_of_the_mean_size": 7.8, "mean_absolute_difference_in_changes_between_members_as_percent_of_their_mean_size": 5.9}, "ωB97M(2) against ωB97M-V": {"on_each_member's_sign": {"agree": 4, "disagree": 0}, "on_each_pair's_order": {"agree": 5, "disagree": 0, "too_close_to_tell": 1}, "mean_difference": -0.15, "mean_absolute_difference_as_percent_of_the_mean_size": 2.2, "mean_absolute_difference_in_changes_between_members_as_percent_of_their_mean_size": 2.7}, "CCSD(T) against ωB97M-V": {"on_each_member's_sign": {"agree": 4, "disagree": 0}, "on_each_pair's_order": {"agree": 6, "disagree": 0}, "mean_difference": 1.73, "mean_absolute_difference_as_percent_of_the_mean_size": 4.4, "mean_absolute_difference_in_changes_between_members_as_percent_of_their_mean_size": 2.0}}}, {"quantity": "the saddle point's enthalpy over the separate reactants at 298 K, in kJ/mol", "methods_and_checks": ["Single points, in Gaussian bases, on PBE0-D3(BJ) structures, with shared vibrational and spin–orbit terms. CCSD(T) is in a triple-zeta basis, with MP2's correction to quadruple zeta. A member may never have been made. The check that follows covers only the members that are marked as within it. A check on 9 measured activation energies (of β-hydride elimination from alkyls of B, Al and Ga, and of the decay of SiH4, Si2H6 and GeH4) missed its marks, as only 5 gave a saddle in PBE0. With ωB97M-V added for such saddles, 9 of the same cases give one, and ωB97M-V is off by a mean of 10 kJ/mol (6.3%), and most on Si2H6, whose saddle lies under its products. Its changes between like molecules are 83% off, and too few are clear for a verdict. Any complex of the two reactants isn't calculated here. Where a Lewis acid meets a base such as NH3 or H2O, the barrier from their complex can be higher by 100 kJ/mol or more."], "members": [{"member": "HF, which leaves F on the centre and gives H–OiPr", "ωB97M-V": 48.1, "PBE0-D3(BJ)": 50.0, "r²SCAN-D4": 40.2, "ωB97M(2)": 54.9}, {"member": "NH3, which leaves NH2 on the centre and gives H–OiPr", "ωB97M-V": 120.8, "PBE0-D3(BJ)": 113.3, "r²SCAN-D4": 112.7, "ωB97M(2)": 126.2}, {"member": "H2O, which leaves OH on the centre and gives H–OiPr", "ωB97M-V": 86.8, "PBE0-D3(BJ)": 83.5, "r²SCAN-D4": 79.6, "ωB97M(2)": 93.1}, {"member": "H2S, which leaves SH on the centre and gives H–OiPr", "ωB97M-V": 120.9, "PBE0-D3(BJ)": 109.0, "r²SCAN-D4": 112.7, "ωB97M(2)": 126.1}], "agreement": {"margin": 4.0, "all methods": {"on_each_member's_sign": {"agree": 4, "disagree": 0}, "on_each_pair's_order": {"agree": 5, "disagree": 0, "too_close_to_tell": 1}}, "PBE0-D3(BJ) against ωB97M-V": {"on_each_member's_sign": {"agree": 4, "disagree": 0}, "on_each_pair's_order": {"agree": 5, "disagree": 0, "too_close_to_tell": 1}, "mean_difference": -5.2, "mean_absolute_difference_as_percent_of_the_mean_size": 6.5, "mean_absolute_difference_in_changes_between_members_as_percent_of_their_mean_size": 18.1}, "r²SCAN-D4 against ωB97M-V": {"on_each_member's_sign": {"agree": 4, "disagree": 0}, "on_each_pair's_order": {"agree": 5, "disagree": 0, "too_close_to_tell": 1}, "mean_difference": -7.85, "mean_absolute_difference_as_percent_of_the_mean_size": 8.3, "mean_absolute_difference_in_changes_between_members_as_percent_of_their_mean_size": 1.3}, "ωB97M(2) against ωB97M-V": {"on_each_member's_sign": {"agree": 4, "disagree": 0}, "on_each_pair's_order": {"agree": 5, "disagree": 0, "too_close_to_tell": 1}, "mean_difference": 5.92, "mean_absolute_difference_as_percent_of_the_mean_size": 6.3, "mean_absolute_difference_in_changes_between_members_as_percent_of_their_mean_size": 2.3}}}]}